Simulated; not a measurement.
{"material": "amorphous SiO₂/largely crystalline HfO₂ with an oxide layer of 75% Li and 25% W", "family": "dipole layers between amorphous silica and largely crystalline hafnia", "design": {"dopant": "Li", "codopant": "W", "share": 25}, "added_cations_1e14_per_cm2": {"Li": 5.44, "W": 1.81}, "method": "Learned potentials made this structure. NEP89 quenched the two films, and PET-MAD relaxed them, and then, with every mass set to 25 u, melted the middle of the stack at 5000 K, held it at 3200 K for 4.5 ps, cooled it to 1400 K in 9 ps and then to 100 K, and relaxed it. r²SCAN at 500 eV (PAW, Γ point, dipole correction) then relaxed it for up to 12 steps, towards 0.12 eV/Å. Atoms tagged 0 stayed where the potentials put them, and those tagged 2 moved as one body. The undoped stacks' and crystalline oxides' values were calculated beforehand in the DFT code, with the same PAW files. A threshold shift is the vacuum step of a blank, which is the same stack with a layer of HfO₂, less this stack's.", "check_against_measurements": "This method missed its check: for six elements, differences between mean shifts were 0.32 V off, where 0.25 was allowed and predicting no change gives 0.44. That supports a large change's direction, and not its size. The other quantities are unchecked. No measured shift was compared for Li. No measured shift was compared for W.", "limits": "There is no silicon channel, gate metal or fixed charge, and the layer was put at the interface by hand. The potentials have no explicit long-range electrostatics. PET-MAD's energies favour large dipoles more than r²SCAN's do, so it probably exaggerates differences between layers. The slab's free faces can set its gap. The melt's height is fixed by an assumed volume for each oxide, which the added thickness mostly repeats.", "note": "This is one small glass. Its step scatters from glass to glass by 0.6 to 1.2 V, depending on the layer, so only the mean of many is a prediction. A state's shares are as the DFT code divides it among the atoms, and another division would give other shares.", "zero_of_the_shifts": "The blank only adds HfO₂ to HfO₂, which should shift nothing, yet its vacuum step lies 0.26 ± 0.05 V from that of the stack with no layer, for an unknown cause. So the zero of these shifts is unsure by about that much, and those from the blank were mostly more negative than the measured ones.", "threshold_shift_of_all_cells_V": {"mean": -0.741, "standard_error": 0.079, "cells": 127, "mean_from_the_stack_with_no_layer": -0.474}, "r2SCAN": {"vacuum_step_hafnia_less_silica_eV": -0.695, "slab_gap_eV": 2.969, "highest_filled_state_shares": {"O": 0.93, "Si": 0.0, "Hf": 0.06, "Li": 0.0, "W": 0.0}, "lowest_empty_state_shares": {"O": 0.38, "Si": 0.01, "Hf": 0.05, "Li": 0.01, "W": 0.56}, "threshold_shift_V": -0.534, "largest_force_left_eV_per_angstrom": 0.089, "dopants": {"Li": {"effective_coordination_number": 3.42, "oxygen_bond_angstrom": 1.96, "share_of_its_oxygens_on_Si": 0.18, "share_of_its_oxygens_on_Hf": 0.71}, "W": {"effective_coordination_number": 4.42, "oxygen_bond_angstrom": 1.819, "share_of_its_oxygens_on_Si": 0.11, "share_of_its_oxygens_on_Hf": 0.56}}, "Si_O_Si_bridges": 46, "oxygens_on_one_Si": 4, "O_O_bonds": 0}, "structure_from_the_learned_potentials": {"cell_angstrom": [10.5, 10.5, 28.0], "elements": "O Si O O Si Si O O O O O Si O Si O Si O O Si O O O O Si Si O Si O Si O Si O O O Si Si O O Si O O O Si O Si O Si Si Si O O O Si Si O O O Si O O O O O O O Si O O O O O O O O O Hf Hf O O O O O O O O Hf O O O O O O O Hf O O O O O O Hf Hf O O O O Hf O Hf Hf O O O Hf Hf O O O O Hf O O O Hf O Hf O O O Hf Hf Hf O Hf O Hf O Hf Hf Hf Hf O O Hf Li O Li O O O O W Li O Li Li O O Li O W", "tags": "10000011001001100010110110111100101010111001000100110000111000100000101021221112222212211222121221111221111112211112122111212222222222111122111111111111111111111", "positions_angstrom": [[8.395, 9.476, 9.533], [5.124, 1.172, 6.121], [5.323, 3.706, 8.458], [8.865, 1.651, 5.823], [7.66, 2.62, 6.342], [10.136, 1.412, 6.794], [8.388, 1.378, 12.974], [3.954, 0.405, 10.175], [8.237, 4.099, 6.09], [4.528, 6.225, 8.464], [0.222, 8.707, 12.297], [8.641, 9.618, 7.95], [7.549, 8.554, 5.099], [3.224, 1.374, 12.86], [2.744, 2.631, 11.936], [0.167, 6.698, 8.485], [8.772, 8.165, 7.248], [3.753, 8.69, 8.926], [2.917, 10.02, 9.31], [9.89, 0.076, 7.672], [9.758, 4.473, 10.025], [4.8, 1.131, 12.471], [0.75, 8.021, 7.688], [9.402, 7.784, 12.584], [1.126, 9.966, 11.782], [2.434, 0.303, 7.984], [7.242, 8.818, 10.452], [8.045, 8.037, 11.628], [2.219, 3.649, 10.789], [3.374, 4.255, 9.858], [5.025, 7.752, 8.509], [9.002, 6.321, 5.28], [6.126, 1.807, 10.193], [10.246, 2.674, 7.822], [9.679, 1.964, 12.1], [6.013, 2.256, 8.655], [0.24, 0.758, 12.073], [3.163, 4.462, 7.061], [10.187, 2.984, 9.467], [1.423, 4.953, 11.352], [6.287, 9.894, 11.198], [3.552, 1.296, 5.74], [1.809, 5.321, 6.759], [2.509, 10.36, 12.609], [9.44, 5.14, 6.308], [1.423, 5.681, 8.312], [2.34, 0.419, 6.374], [10.476, 5.572, 11.004], [8.935, 7.883, 5.64], [7.305, 10.165, 7.226], [1.619, 9.714, 10.253], [10.228, 3.234, 12.922], [4.047, 4.688, 8.453], [1.264, 8.144, 6.139], [5.156, 1.198, 7.758], [0.493, 4.634, 6.038], [6.248, 7.876, 9.589], [5.309, 0.674, 11.011], [9.279, 2.091, 10.503], [9.471, 5.82, 7.786], [0.996, 1.225, 5.969], [10.416, 8.448, 5.236], [9.789, 6.202, 12.346], [2.024, 6.709, 5.893], [6.22, 2.295, 5.63], [6.49, 9.203, 6.178], [7.465, 2.416, 7.946], [5.609, 8.139, 7.033], [10.455, 6.929, 10.052], [2.268, 9.375, 5.852], [1.238, 2.749, 9.872], [5.518, 10.246, 5.443], [4.367, 4.975, 22.851], [1.623, 3.009, 16.376], [6.851, 10.224, 21.084], [8.326, 3.224, 22.47], [6.856, 6.825, 18.13], [3.131, 7.016, 12.784], [9.755, 2.066, 15.274], [1.601, 3.221, 21.085], [4.369, 8.473, 22.848], [6.848, 3.225, 21.088], [9.574, 3.233, 20.883], [4.369, 1.474, 22.848], [3.279, 8.777, 18.369], [5.736, 4.975, 21.378], [4.326, 10.226, 20.891], [1.918, 4.716, 14.051], [6.642, 8.819, 16.847], [1.601, 6.721, 21.087], [1.927, 1.469, 22.898], [9.621, 1.476, 22.837], [5.814, 8.377, 19.293], [0.488, 4.972, 21.37], [4.763, 5.186, 14.464], [7.181, 8.476, 22.899], [1.926, 4.969, 22.9], [0.061, 7.95, 16.302], [2.916, 1.886, 18.519], [10.224, 2.306, 18.403], [3.034, 1.325, 16.383], [0.491, 8.47, 21.368], [4.323, 6.726, 20.892], [2.696, 6.995, 15.567], [5.657, 5.175, 19.238], [5.508, 1.393, 19.349], [5.355, 9.524, 15.526], [8.66, 10.469, 15.921], [3.673, 6.563, 18.753], [0.491, 1.47, 21.367], [7.182, 1.473, 22.898], [7.28, 2.929, 15.228], [7.5, 6.528, 16.175], [4.791, 10.046, 18.825], [1.578, 3.32, 18.351], [1.927, 8.472, 22.898], [4.454, 2.934, 16.666], [6.85, 6.724, 21.088], [1.604, 10.222, 21.082], [0.395, 3.691, 14.909], [6.474, 0.407, 14.609], [0.316, 4.821, 19.184], [9.62, 4.977, 22.844], [4.977, 3.212, 18.515], [9.621, 8.473, 22.839], [8.327, 6.722, 22.472], [4.321, 3.23, 20.893], [9.574, 6.725, 20.883], [7.179, 4.974, 22.901], [3.072, 3.22, 22.477], [8.328, 10.223, 22.468], [5.738, 1.474, 21.377], [9.577, 10.225, 20.883], [3.074, 10.22, 22.474], [4.715, 0.336, 17.026], [8.707, 3.477, 18.97], [7.046, 3.035, 18.122], [10.221, 6.335, 17.776], [3.073, 6.72, 22.477], [5.739, 8.475, 21.376], [1.967, 8.669, 16.737], [1.651, 6.954, 18.11], [3.132, 4.634, 18.621], [8.559, 8.384, 16.069], [5.32, 3.474, 15.169], [8.723, 8.043, 14.018], [5.714, 6.566, 15.475], [5.35, 8.062, 14.243], [8.781, 7.796, 18.076], [4.951, 6.686, 17.294], [3.297, 9.564, 15.397], [3.185, 5.984, 14.194], [10.256, 0.961, 16.89], [3.091, 1.757, 14.392], [8.064, 4.718, 16.167], [3.499, 8.753, 13.551], [1.442, 0.091, 16.884], [10.091, 4.979, 16.188], [6.848, 7.937, 13.248], [8.395, 5.345, 18.393], [8.04, 1.383, 14.804]]}, "structure_after_r2SCAN": {"cell_angstrom": [10.5, 10.5, 28.0], "elements": "O Si O O Si Si O O O O O Si O Si O Si O O Si O O O O Si Si O Si O Si O Si O O O Si Si O O Si O O O Si O Si O Si Si Si O O O Si Si O O O Si O O O O O O O Si O O O O O O O O O Hf Hf O O O O O O O O Hf O O O O O O O Hf O O O O O O Hf Hf O O O O Hf O Hf Hf O O O Hf Hf O O O O Hf O O O Hf O Hf O O O Hf Hf Hf O Hf O Hf O Hf Hf Hf Hf O O Hf Li O Li O O O O W Li O Li Li O O Li O W", "tags": "10000011001001100010110110111100101010111001000100110000111000100000101021221112222212211222121221111221111112211112122111212222222222111122111111111111111111111", "positions_angstrom": [[8.374, 9.483, 9.533], [5.124, 1.172, 6.121], [5.323, 3.706, 8.458], [8.865, 1.651, 5.823], [7.66, 2.62, 6.342], [10.136, 1.412, 6.794], [8.458, 1.224, 12.876], [3.901, 0.401, 10.184], [8.237, 4.099, 6.09], [4.528, 6.225, 8.464], [0.207, 8.609, 12.286], [8.641, 9.618, 7.95], [7.549, 8.554, 5.099], [3.069, 1.295, 12.755], [2.732, 2.572, 11.81], [0.167, 6.698, 8.485], [8.772, 8.165, 7.248], [3.753, 8.69, 8.926], [2.902, 9.996, 9.297], [9.89, 0.076, 7.672], [9.702, 4.457, 10.001], [4.692, 1.082, 12.512], [0.75, 8.021, 7.688], [9.364, 7.719, 12.576], [1.092, 9.832, 11.674], [2.434, 0.303, 7.984], [7.219, 8.831, 10.462], [8.014, 8.02, 11.623], [2.183, 3.646, 10.74], [3.357, 4.266, 9.844], [5.025, 7.752, 8.509], [9.002, 6.321, 5.28], [6.061, 1.817, 10.205], [10.246, 2.674, 7.822], [9.694, 1.847, 11.999], [6.013, 2.256, 8.655], [0.242, 0.647, 11.837], [3.163, 4.462, 7.061], [10.152, 2.978, 9.448], [1.384, 4.942, 11.312], [6.246, 9.909, 11.179], [3.552, 1.296, 5.74], [1.809, 5.321, 6.759], [2.474, 10.24, 12.476], [9.44, 5.14, 6.308], [1.423, 5.681, 8.312], [2.34, 0.419, 6.374], [10.43, 5.543, 10.976], [8.935, 7.883, 5.64], [7.305, 10.165, 7.226], [1.593, 9.565, 10.158], [10.37, 3.07, 12.791], [4.047, 4.688, 8.453], [1.264, 8.144, 6.139], [5.156, 1.198, 7.758], [0.493, 4.634, 6.038], [6.244, 7.88, 9.584], [5.251, 0.677, 11.035], [9.229, 2.06, 10.43], [9.471, 5.82, 7.786], [0.996, 1.225, 5.969], [10.416, 8.448, 5.236], [9.705, 6.136, 12.304], [2.024, 6.709, 5.893], [6.22, 2.295, 5.63], [6.49, 9.203, 6.178], [7.465, 2.416, 7.946], [5.609, 8.139, 7.033], [10.43, 6.915, 10.044], [2.268, 9.375, 5.852], [1.206, 2.76, 9.818], [5.518, 10.246, 5.443], [4.516, 4.365, 22.593], [1.764, 2.693, 16.36], [7.0, 9.614, 20.826], [8.475, 2.614, 22.213], [6.991, 6.106, 18.0], [3.274, 6.849, 12.518], [9.948, 1.764, 15.071], [1.75, 2.611, 20.827], [4.518, 7.863, 22.59], [6.997, 2.615, 20.83], [9.722, 2.623, 20.625], [4.518, 0.864, 22.59], [3.596, 8.334, 17.969], [5.885, 4.365, 21.12], [4.475, 9.616, 20.633], [2.18, 4.597, 13.914], [6.586, 8.692, 16.79], [1.75, 6.111, 20.829], [2.076, 0.859, 22.64], [9.77, 0.866, 22.579], [5.915, 7.61, 19.063], [0.637, 4.361, 21.112], [4.979, 4.961, 14.16], [7.33, 7.865, 22.641], [2.075, 4.359, 22.642], [0.117, 7.682, 16.24], [3.185, 1.492, 18.296], [10.424, 1.792, 18.249], [3.114, 0.994, 16.187], [0.64, 7.86, 21.11], [4.472, 6.116, 20.635], [2.897, 6.868, 15.345], [5.979, 4.473, 19.002], [5.708, 0.782, 19.099], [5.432, 9.325, 15.248], [8.737, 10.234, 15.937], [3.805, 6.164, 18.522], [0.64, 0.86, 21.109], [7.331, 0.863, 22.64], [7.432, 2.658, 15.144], [7.592, 6.28, 15.988], [5.251, 9.453, 18.4], [1.781, 2.874, 18.312], [2.076, 7.862, 22.641], [4.618, 2.546, 16.371], [6.999, 6.114, 20.831], [1.753, 9.612, 20.824], [0.777, 3.323, 14.704], [6.678, 0.089, 14.38], [0.45, 4.369, 18.952], [9.769, 4.366, 22.586], [5.16, 2.607, 18.249], [9.77, 7.862, 22.581], [8.476, 6.112, 22.214], [4.47, 2.619, 20.635], [9.723, 6.115, 20.625], [7.328, 4.364, 22.643], [3.221, 2.61, 22.219], [8.476, 9.612, 22.211], [5.887, 0.863, 21.119], [9.726, 9.615, 20.625], [3.222, 9.61, 22.216], [4.818, 0.018, 16.792], [8.851, 2.901, 18.709], [7.24, 2.327, 17.895], [10.38, 5.904, 17.544], [3.222, 6.11, 22.219], [5.888, 7.864, 21.118], [2.081, 8.357, 16.565], [1.785, 6.627, 17.936], [3.296, 4.23, 18.483], [8.6, 8.127, 16.109], [5.52, 3.285, 14.972], [8.704, 7.924, 14.019], [5.825, 6.245, 15.371], [5.326, 7.7, 14.164], [8.822, 7.263, 17.988], [5.132, 6.022, 17.102], [3.367, 9.512, 15.091], [3.448, 5.871, 13.96], [10.396, 0.599, 16.734], [2.588, 1.709, 14.224], [8.391, 4.509, 15.823], [3.405, 8.634, 13.346], [1.576, -0.25, 16.793], [10.392, 4.695, 15.859], [6.872, 7.474, 13.231], [8.59, 4.712, 17.904], [8.204, 1.13, 14.741]]}, "run_times": ["melt and quench of 2 cells with the learned potential PET-MAD, 64 runs (161 atoms): 2,930 to 5,419 s each on 4 vCPUs (AMD EPYC, Intel Xeon).", "r²SCAN relaxation, 127 runs (161 atoms): 95 to 744 s each on 16 vCPUs (AMD EPYC, Intel Xeon).", "HSE06 single point, 4 runs (161 atoms): 447 to 603 s each on 16 vCPUs (AMD EPYC, Intel Xeon)."]}